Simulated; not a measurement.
{"formula": "TmNbO4", "space_group": "C2/c", "property": "relaxed structure and formation energy", "method": {"name": "r²SCAN", "program": "our DFT code", "known_error": "On compounds of trivalent lanthanides with 4f in the core in our tests, it missed measured volumes by 1.5% and five formation enthalpies by 0.1 eV per atom on average. Its competing phases and elements may have used one too. Put on one zero, their energies agreed within 0.13 meV per atom in nine of ten, but about one magnetic run in fifty ended in another state."}, "notes": ["A learned potential took the relaxation's first steps, and DFT finished it. No distortion of lower symmetry was looked for, except any that an order of spins or orbitals brings, so the crystal may be unstable against one.", "The hull is built from a list of measured and predicted phases of these elements, in the same method. Most of those were relaxed by a learned potential and then loosely by DFT, which in a few left the potential's cell as it was.", "A label such as O1 counts that element's sites, in the structure's order.", "Tm is calculated as trivalent, with its 4f electrons held in the core, so their moment and levels are left out. Its PAW file is pslibrary's, regenerated with an added f projector that was set by agreement with VASP.", "The gap in r²SCAN is usually too narrow, but the 4f levels that are left out, above all Pr's and Tb's, can really lie inside a wide gap, and make the real one narrower still."], "values": {"formation_energy_eV_per_atom": -3.503, "energy_above_hull_meV_per_atom": 0, "band_gap_eV": 4.13, "gap_is_direct": false, "least_direct_gap_eV": 4.28, "density_g_per_cm3": 7.61, "volume_Å3_per_atom": 11.85, "magnetic_order_without_4f_moments": "none", "dimensions_of_bonding": 3, "is_polar": false, "nearest_neighbours_Å": {"Nb–O": 1.86, "Tm–O": 2.27}, "neighbours": {"Tm": "8 O at 2.27 to 2.37 Å", "Nb": "6 O (2 at 1.86, 2 at 1.92 and 2 at 2.45 Å) [2 more O at 2.95 Å]", "O1": "1 Nb at 1.86 Å and 2 Tm at 2.27 and 2.33 Å", "O2": "2 Nb at 1.92 and 2.45 Å and 2 Tm at 2.29 and 2.37 Å"}, "shortest_distances_of_other_pairs_Å": {"Nb–Nb": 3.47, "Tm–Nb": 3.51, "Tm–Tm": 3.71}, "lowest_mixture_of_other_formulas": [{"formula": "Tm11Nb3O24", "space_group": "P1", "share_of_atoms": 0.576, "formation_energy_eV_per_atom": -3.772, "structure_is_by_analogy": true}, {"formula": "Nb2O5", "space_group": "C2/c", "share_of_atoms": 0.424, "formation_energy_eV_per_atom": -2.889, "structure_is_from": "the Materials Project"}], "energy_above_that_mixture_meV_per_atom": -106}, "structure": {"cell": {"a": 7.015, "b": 10.822, "c": 5.054, "beta": 132.14}, "sites": [["Tm", "4e", 0, 0.1281, 0.25], ["Nb", "4e", 0, 0.6097, 0.25], ["O", "8f", 0.1649, 0.2879, 0.663], ["O", "8f", 0.2499, 0.0322, 0.7934]], "relaxed_in": "r²SCAN", "before_relaxation": {"source": "a calculated one from the Materials Project", "space_group": "C2/c", "cell": {"a": 7.038, "b": 10.854, "c": 5.078, "beta": 132.13}, "sites": [["Tm", "4e", 0, 0.1282, 0.25], ["Nb", "4e", 0, 0.6095, 0.25], ["O", "8f", 0.1669, 0.2869, 0.6637], ["O", "8f", 0.2486, 0.0317, 0.7889]]}}, "notes_on_the_results": {"notes": ["The formation energy is relative to hcp Tm (with weak ferromagnetic 5d moments in r²SCAN; another order or stacking of that metal may lie slightly lower), bcc Nb and O₂ molecules.", "Another structure of this formula, one built by analogy with a form of DyNbO₄, in space group I4_1/a, lies 3 meV per atom above the crystal, which counts as a tie, and has nearly the same volume.", "The relaxed crystal is itself among the listed phases, one from the Materials Project, and the Materials Project or the COD lists a sample in its space group.", "Formation energies here have false steps from one lanthanide to the next. In our tests against measurement, and relative to La₂O₃, the sesquioxides in plain r²SCAN are bound too weakly by 0.4 eV for each Pr, 0.25 for Nd and 0.1 for Sm, and too strongly for Tb to Tm. The steps are smaller in alloys. The energy above the hull mostly cancels these steps. These calculations overstate the lanthanides' contraction. In our r²SCAN tests against measured cells, insulators' volumes were typically 2% too large with Pr or Nd and 1 to 2% too small with Dy to Tm, against 0.5% too large with Y, La or Lu.", "No moments survive from a start with parallel spins.", "The band gap is indirect, from Γ to a point near k = (0.09, 0, 0.4). The least direct gap lies at Γ. Here k is in the reciprocal axes of the conventional cell."]}, "run_times": {"relaxation_and_ground_state": ["The learned potential PET-OMat, first guess at the structure, which DFT may not use (12 atoms): 7 s on 4 vCPUs (AMD EPYC).", "Our DFT code, r²SCAN single point, 2 runs (12 atoms): 11 s (75 k-points, spin-polarised) and 17 s (288 k-points) on 4 vCPUs (AMD EPYC).", "Our DFT code, r²SCAN relaxation (12 atoms, 75 k-points, 6 steps): 14 s on 4 vCPUs (AMD EPYC).", "Our DFT code, r²SCAN single point with band energies (12 atoms, 75 k-points, bands at 143 k-points): 5 s on 16 vCPUs (AMD EPYC).", "Our DFT code, r²SCAN single point with band energies, 2 runs (12 atoms, 75 k-points): 7 s (bands at 15 k-points) and 8 s (bands at 25 k-points) on 4 vCPUs (AMD EPYC).", "Together these used 5.6 vCPU-minutes."]}}